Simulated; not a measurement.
{"formula": "Ni3PdSi4", "space_group": "P2_1/m", "property": "core-level shift in X-ray photoemission", "of": {"line": "Si 2p", "reference": "silicon, in space group 227"}, "method": {"name": "r²SCAN without spin–orbit coupling, with a core electron lifted to the Fermi level on one atom in a supercell of 64 atoms, and the valence electrons relaxed (ΔSCF). Our own script subtracts the reference crystal's result", "program": "VASP 6.6.1, with our DFT code and pydefect 0.10.1 for a charged supercell's images", "known_error": "In our tests on 43 lines of metals it missed the measured shifts by 0.3 eV on average, and Pd's and Pt's in intermetallics were about 0.6 too high."}, "notes": ["The reference is counted from its valence band's top, so the shift is higher than it would be from its Fermi level, by up to its gap. The reference's hole is corrected for its periodic images, and that is subtracted with it.", "The sites of Si are numbered as the structure lists them, and a value without a site is the mean over its atoms.", "A positive shift is a higher binding energy than the reference's. The initial-state part is from the level's depth in the ground state, and the screening part is positive where the hole is screened less well than in the reference. Satellites, vibrations and surfaces are left out.", "The level's depth is from the crystal's own cell, and the screening part from two runs of the supercell with the same settings, with the hole and without. There the hole's atom is a species of its own, and the others may have softer PAW files.", "The reference was calculated at its measured structure."], "structure": {"cell": {"a": 5.247, "b": 3.362, "c": 11.474, "beta": 90.28}, "sites": [["Ni", "2e", 0.0026, 0.25, 0.3509], ["Ni", "2e", 0.5063, 0.25, 0.4103], ["Ni", "2e", 0.5079, 0.25, 0.9006], ["Pd", "2e", 0.0063, 0.25, 0.8412], ["Si", "2e", 0.1786, 0.25, 0.5395], ["Si", "2e", 0.2023, 0.25, 0.0392], ["Si", "2e", 0.6615, 0.25, 0.2203], ["Si", "2e", 0.6766, 0.25, 0.6979]], "relaxed_in": "r²SCAN", "starting_structure": "an ordered model of a disordered alloy, made by putting other elements into a structure from the Materials Project or the Crystallography Open Database and relaxing it with the learned potential PET-OMat"}, "values": {"binding_energy_from_the_fermi_level_eV": 99.42, "binding_energy_shift_eV": 0.63, "initial_state_part_eV": 1.04, "screening_part_eV": -0.4, "binding_energy_from_the_fermi_level_by_site_eV": {"Si1": 99.35, "Si2": 99.48, "Si3": 99.4, "Si4": 99.48}, "binding_energy_shift_by_site_eV": {"Si1": 0.56, "Si2": 0.69, "Si3": 0.61, "Si4": 0.69}, "initial_state_part_by_site_eV": {"Si1": 0.93, "Si2": 1.12, "Si3": 1.02, "Si4": 1.08}, "screening_part_by_site_eV": {"Si1": -0.37, "Si2": -0.43, "Si3": -0.42, "Si4": -0.39}, "counted_from": "the Fermi level", "reference_counted_from": "the valence band's top"}, "ground_state": {"method": "r²SCAN", "program": "our DFT code", "energy_above_hull_meV_per_atom": 32, "magnetic_order": "none"}, "run_times": {"this_property": ["Our DFT code, r²SCAN DFPT permittivity and Born charges with their ground state (2 atoms, 9×9×9 k-mesh, further k-points of its own for the field's response): 3 s on 4 vCPUs (AMD EPYC).", "pydefect, image-charge correction: 2 s on 4 vCPUs (AMD EPYC).", "Its runs, timed or not, include those on its reference."]}}